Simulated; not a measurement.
{"property": "capture of carriers at a defect's level", "host": "diamond", "formula": "C", "space_group": "Fd-3m", "defect": "As on a site of C next to Si on a site of C", "symbol": "As_C–Si_C", "level": "(+1/0)", "series": ["Capture at the levels of As_C–Si_C in diamond", "Capture at the (+1/0) level of As_C in diamond, alone and with a neighbouring defect", "Capture at the (+1/0) level of Si_C in diamond, alone and with a neighbouring defect"], "method": "Every value is calculated by DFT, and not measured, in our plane-wave PAW DFT code. Each is under its method's name: the screened hybrid HSE06; DD-r²SCAN, which is r²SCAN with a share of 1/ε∞ = 0.173 of unscreened exact exchange; the middle-range hybrid HISS; or plain r²SCAN, whose gap is too narrow. The cell has 216 sites, on r²SCAN's lattice, with a shifted 2×2×2 k-mesh and smooth cutoffs centred on 390 eV (HSE06, DD-r²SCAN, HISS and r²SCAN). Each charge's start came from a search of many sites, shapes and spins in r²SCAN and HSE06, on an earlier build. HSE06 relaxed those starts. To find two states that a downhill path joins, one charge's structure is then given the other charge and relaxed. Each method relaxed both states at those spins, and followed each along the line through the minima, with closed shells kept unpolarised. Lower electronic states were searched for at both minima's structures, and not at the other points. The points take a looser SCF tolerance than the default, which moved a test's energy by under 0.2 meV. Where the carrier leaves its orbital on the defect, the difference of the two curves is extended as a straight line. Levels have Kumagai and Oba's correction (Phys. Rev. B 89, 195205), and count from that method's own band edges. Cross-sections follow Alkauskas, Yan and Van de Walle (Phys. Rev. B 90, 075202), on each method's anharmonic curves. All take HSE06's electron–phonon coupling with the bands within 26 meV of the edge, uncorrected for the cell's charge, and a point charge's Sommerfeld factor at HSE06's harmonic mean mass. That analysis is by our own code. There is no spin–orbit coupling, dispersion term, vibrational entropy or narrowing of the gap by vibrations.", "lab_check": {"result": "This kind missed most of the marks that were set before it was compared with measurements. Only its levels passed. The figures are HSE06's, mostly for Si, Ge and GaN, and no gate oxide or silicon nitride was checked.", "levels": "Passed in HSE06 and DD-r²SCAN, and missed in the other two. 55 of 57 were found, and missed by 0.13 eV on average (10% of the gap), and by up to 0.67. DD-r²SCAN's missed by 0.13, HISS's by 0.18 and r²SCAN's by 0.28. Differences within a host missed by 0.14 eV, which is 90% of their mean size, though those over 0.2 eV had the right sign in 93% of pairs. The only three in oxides (Ga₂O₃ and ZnO) were all about 0.4 eV too shallow (34 to 71% of their depth). HSE06's gaps of GaN and AlN are 8% too narrow, and the other hybrids' 5 to 16% too wide. Oxides' gaps may be further off.", "relaxation_energies": "Missed. 20 were too large by 0.17 eV on average (53% of the measured mean), as an offset and not a factor, and the other hybrids' were larger still. In GaN about 0.07 eV of that comes from how the measured ones are defined. Changes within a host were good to 28%, and those over 0.1 eV had the right sign in 96% of pairs. Ten phonon energies were 37% too low, largely as they leave out the ions beyond the cell.", "light": "Missed. All 16 energies were too low, by 0.45 eV on average (17%; DD-r²SCAN's missed by 12% and HISS's by 11%) and by up to 1.3 in ZnO, though changes over 0.2 eV within a host all had the right sign. Ten widths in GaN were within 11% on average, but their order was unreliable.", "cross_sections": "Missed badly. 30 of 44 got a value. The 16 that release under three times their relaxation energy were off by a median factor of 10, and by up to 10⁵. The other 14 were off by a median factor of about 6,000, and by up to 10¹⁰ or more, nearly all too low, as were all 7 at attractive centres.", "barriers": "Missed. The cross-sections' own had a value for only 11, which missed by 0.02 eV on average, or as much as their size. Of the 16 classical barriers on the curves, 8 were under 0.1 eV, and the rest were 0.12 to 2.3 eV. So a high barrier or a small cross-section here doesn't show that the real capture is slow."}, "known_error": "A random sample, of 69 levels of 25 defects, was repeated in HSE06 in a cell about twice as large, at one k-point. In gaps over 2 eV the levels moved by 0.3% of the gap on average, the relaxation energies by 1.5% of their mean and the barriers by 5% of theirs. In narrower gaps those were 1.3%, 7% and 27%, the last mostly in a few cases. Cross-sections typically moved under twofold, but at worst by over 10⁵ (in Ge). By the later, fuller set of those repeats, about one in nine distances between the minima, and one in seven Huang–Rhys factors, moved by 10% or more. Searching 26 crossings in all coordinates changed their barriers by about 20% of their mean, and lowered 5 by over 0.1 eV. In a small cell, VASP's HSE06 repeated 172 sums of the two relaxation energies to 0.3% of their mean in the wider gaps, and to 0.5% in the narrower. In one more it ended in another electronic state, and was 55% higher. A barrier that rests on an extended curve is rough. Searching 61 defects again, with three times the random moves, found a lower state at 7 of their 183 stable charges (4%).", "definitions": "Q is the mass-weighted distance along the straight line from the higher charge's minimum (x = 0) to the lower's (x = 1). A charge's relaxation energy is its energy at the other's structure above its own minimum. Its phonon energy is from the cell's curvature along Q about that minimum, and its Huang–Rhys factor counts the phonons in its relaxation. A barrier on the curves is the least classical energy at which the two states meet, with the carrier at its band's edge. Tunnelling or a crossing off the line can make a real activation energy far lower, and a repulsive centre's field adds to it. Marcus's is (released − λ)²/4λ, for the mean relaxation energy λ, where the two are within twofold. A capture is inverted if it releases more than the final charge's relaxation energy. Light's energies are vertical ones, between the level and that band's edge. They're given where they lie in the gap and both charges keep the carrier on the defect, and don't show that it glows. A width is at half height, for a Gaussian. It takes one vibration along the line for all those in the cell, and so is narrower than they would give wherever soft and stiff ones both take part. A cross-section is for direct capture by many phonons alone, into one final structure, and is the coefficient over √(3kT/m), with the density-of-states mass. It leaves out capture through excited or hydrogen-like states, other vibrations, Auger capture and light, so a real one can be far larger. The carrier is taken to be in its band, though many oxides trap holes by themselves. A host's atom between the sites, with an empty site beside it, has sometimes just swung aside by about 1 Å, with its bonds whole. A small v is a vacancy.", "notes_with_values_in_HSE06_unless_they_name_another_method": ["Some of these results are doubtful; see the notes after them."], "band_gap_eV": {"HSE06": 5.29, "DD-r²SCAN": 5.59, "HISS": 6.02, "r²SCAN": 4.36}, "level_above_valence_band_eV": {"HSE06": 4.88, "DD-r²SCAN": 4.98, "HISS": 5.52, "r²SCAN": 4.12}, "distance_between_the_minima_u½Å": {"HSE06": 1.1, "DD-r²SCAN": 1.17, "HISS": 1.17, "r²SCAN": 1.05}, "longest_move_of_an_atom_Å": {"HSE06": 0.13, "DD-r²SCAN": 0.14, "HISS": 0.14, "r²SCAN": 0.12}, "states": [{"charge": 1, "net_spin_μB": 0, "structure_in_HSE06": "One Si lies 0.36 Å from a 4-fold site of C, with 3 C at 1.70 Å and 1 As at 2.01 Å. One As lies on a 4-fold site of C, with 3 C at 1.76 Å and 1 Si at 2.01 Å. Those two atoms are 2.01 Å apart.", "relaxation_energy_eV": {"HSE06": 0.27, "DD-r²SCAN": 0.31, "HISS": 0.32, "r²SCAN": 0.24}, "phonon_energy_meV": {"HSE06": 43, "DD-r²SCAN": 44, "HISS": 45, "r²SCAN": 44}, "Huang_Rhys_factor": {"HSE06": 6.2, "DD-r²SCAN": 7.0, "HISS": 7.2, "r²SCAN": 5.6}}, {"charge": 0, "net_spin_μB": 1, "structure_in_HSE06": "One Si lies 0.49 Å from a 4-fold site of C, with 6 C at 1.71 to 2.21 Å and 1 As at 2.05 Å. One As lies on a 4-fold site of C, with 3 C at 1.77 Å and 1 Si at 2.05 Å. Those two atoms are 2.05 Å apart.", "relaxation_is_a_rough_one_from_an_extended_curve_in": "r²SCAN", "relaxation_energy_eV": {"HSE06": 0.21, "DD-r²SCAN": 0.26, "HISS": 0.27, "r²SCAN": 0.18}, "phonon_energy_meV": {"HSE06": 42, "DD-r²SCAN": 43, "HISS": 45, "r²SCAN": 40}, "Huang_Rhys_factor": {"HSE06": 5.1, "DD-r²SCAN": 6.0, "HISS": 6.1, "r²SCAN": 4.5}}], "electron_capture": {"reaction": "As_C–Si_C(+1) + e⁻ → As_C–Si_C(0)", "centre": "attractive", "energy_released_eV": {"HSE06": 0.42, "DD-r²SCAN": 0.6, "HISS": 0.5, "r²SCAN": 0.23}, "barrier_rests_on_an_extended_curve_in": "HSE06, DD-r²SCAN, HISS and r²SCAN", "barrier_on_the_curves_eV": {"HSE06": 0.08, "HISS": 0.07, "r²SCAN": 0.01}, "Marcus's_barrier_eV": {"HSE06": 0.03, "DD-r²SCAN": 0.09, "HISS": 0.03, "r²SCAN": 0.0}, "emitted_light_eV": {"HSE06": 0.21, "DD-r²SCAN": 0.34, "HISS": 0.23}, "its_width_at_0_K_eV": {"DD-r²SCAN": 0.21}, "absorbed_light_that_frees_the_carrier_eV": {"HSE06": 0.69, "DD-r²SCAN": 0.92, "HISS": 0.82, "r²SCAN": 0.48}, "doubts_on_the_cross_section": "A value over 8.8e-14 cm² passes what s-wave scattering allows at 300 K, so it only shows that the capture is very fast.", "direct_multiphonon_cross_section_at_300_K_cm²": {"HSE06": 7.8e-14, "DD-r²SCAN": 1.2e-14, "HISS": 8.3e-14, "r²SCAN": 3.1e-13}, "its_range_among_the_hybrids_in_decades": 0.8, "in_HSE06": {"coupling_eV_per_u½Å": 0.074, "coupling_taken_at": "As_C–Si_C(0)", "Sommerfeld_factor_at_300_K": 17.0, "coefficient_at_300_K_cm³_per_s": 1.3e-06, "cross_section_cm²": {"150 K": 1.1e-13, "450 K": 7.2e-14}, "its_activation_energy_near_300_K_eV": -0.01}}, "hole_capture": {"reaction": "As_C–Si_C(0) + h⁺ → As_C–Si_C(+1)", "centre": "neutral", "energy_released_eV": {"HSE06": 4.88, "DD-r²SCAN": 4.98, "HISS": 5.52, "r²SCAN": 4.12}, "barrier_on_the_curves_eV": {"HSE06": "over 2.5", "DD-r²SCAN": "over 2.5", "HISS": "over 2.5", "r²SCAN": "over 2.5"}, "Marcus's_barrier_eV": {"HSE06": "over 2.5", "DD-r²SCAN": "over 2.5", "HISS": "over 2.5", "r²SCAN": "over 2.5"}, "emitted_light_eV": {"HSE06": 4.61, "DD-r²SCAN": 4.67, "HISS": 5.19, "r²SCAN": 3.88}, "its_width_at_0_K_eV": {"HSE06": 0.25, "DD-r²SCAN": 0.27, "HISS": 0.28, "r²SCAN": 0.25}, "absorbed_light_that_frees_the_carrier_eV": {"HSE06": 5.09, "DD-r²SCAN": 5.24, "HISS": 5.79}, "doubts_on_the_cross_section": "In HSE06 the capture releases over three times its relaxation energy, where one vibration gives far too little, and other routes usually take over.", "direct_multiphonon_cross_section_at_300_K_cm²": {"HSE06": "under 1e-24", "DD-r²SCAN": "under 1e-24", "HISS": "under 1e-24", "r²SCAN": "under 1e-24"}, "in_HSE06": {"coupling_eV_per_u½Å": 0.025, "coupling_taken_at": "As_C–Si_C(0)", "Sommerfeld_factor_at_300_K": 1.0}}, "agreement_between_methods": {"the_level_lies": {"in the gap's upper half": "HSE06, DD-r²SCAN, HISS and r²SCAN"}, "the_lower_barrier_on_the_curves_is": {"the electron's": "HSE06, DD-r²SCAN, HISS and r²SCAN"}, "the_electron's_capture_is": {"inverted": "HSE06, DD-r²SCAN, HISS and r²SCAN"}, "the_hole's_capture_is": {"inverted": "HSE06, DD-r²SCAN, HISS and r²SCAN"}, "range_of_λ_among_the_hybrids_as_percent_of_its_mean": 22}, "atoms_in_HSE06": {"orbital_that_takes_the_carrier": "By Löwdin's projections at x = 0.5 and one k-point, which can make like atoms differ, it has 21% on Si1 (mostly p), and 17% on the half of the atoms that is furthest from the defect.", "bonds_and_near_distances_that_change_most_Å_from_+1_to_0": ["C7–Si1 2.326 → 2.211", "C9–Si1 2.326 → 2.211", "C8–Si1 2.326 → 2.211", "Si1–As1 2.009 → 2.051", "C7–C10 1.506 → 1.527", "C9–C11 1.506 → 1.527"], "columns": "atom | place at x = 0, in Å from the defect's middle | move to x = 1, in Å | moments at x = 0 and 1, in μB", "nearest_atoms": ["Si1 | -0.58 0.58 -0.58 | -0.08 0.08 -0.08 | 0.00 0.18", "As1 | 0.58 -0.58 0.58 | -0.05 0.05 -0.05 | 0.00 0.01", "C1 | -1.41 -0.65 -1.41 | 0.01 -0.04 0.01 | 0.00 0.04", "C2 | 0.65 1.41 -1.41 | 0.04 -0.01 0.01 | 0.00 0.04", "C3 | -1.41 1.41 0.65 | 0.01 -0.01 0.04 | 0.00 0.04", "C4 | -0.51 -1.56 1.56 | 0.01 0.01 -0.01 | 0.00 0.00", "C5 | 1.56 0.51 1.56 | -0.01 -0.01 -0.01 | 0.00 0.00", "C6 | 1.56 -1.56 -0.51 | -0.01 0.01 0.01 | 0.00 0.00", "C7 | -2.22 0.35 -2.22 | 0.01 0.00 0.01 | 0.00 0.04", "C8 | -0.35 2.22 -2.22 | 0.00 -0.01 0.01 | 0.00 0.04", "C9 | -2.22 2.22 -0.35 | 0.01 -0.01 0.00 | 0.00 0.04", "C10 | -3.08 -0.52 -3.08 | 0.00 -0.01 0.00 | 0.00 0.03", "C11 | -3.08 3.08 0.52 | 0.00 0.00 0.01 | 0.00 0.03"]}, "curves_in_HSE06": {"columns": "x | Q in u½Å | the cell's energy in eV above its own minimum, of As_C–Si_C(+1) | of As_C–Si_C(0). Brackets mark a point that the curve leaves out, as one charge's electrons are changing their state there or before it, and a dash one that wasn't obtained.", "points": ["-2.90 | -3.21 | 2.616 | –", "-2.17 | -2.40 | 1.415 | –", "-1.46 | -1.61 | 0.613 | –", "-0.72 | -0.80 | 0.145 | (0.334)", "0.00 | 0.00 | 0.000 | 0.211", "0.25 | 0.28 | 0.017 | 0.125", "0.50 | 0.55 | 0.067 | 0.058", "0.75 | 0.83 | 0.150 | 0.015", "1.00 | 1.10 | 0.266 | 0.000", "1.77 | 1.95 | 0.824 | 0.164", "2.45 | 2.70 | 1.581 | 0.622", "3.13 | 3.45 | 2.594 | 1.413", "3.83 | 4.23 | 3.934 | 2.607"]}, "host_crystal": {"primitive_cell_Å": ["0.0000 1.7799 -1.7799", "-1.7799 -1.7799 0.0000", "0.0000 1.7799 1.7799"], "supercell_matrix": [[-3, 0, 3], [-3, 0, -3], [-3, -6, -3]], "nearest_image_Å": 10.7, "means_over_directions_in_r²SCAN": {"optical_permittivity": 5.78, "static_permittivity": 5.78}, "masses_of_one_band_and_valley_in_HSE06": {"electron": {"density_of_states": 0.48, "harmonic_mean": 0.37}, "hole": {"density_of_states": 0.61, "harmonic_mean": 0.33}}}, "notes_on_the_results": {"notes_with_values_in_HSE06_unless_they_name_another_method": ["As_C–Si_C(0) is never the lowest charge (a negative U), by at least 0.33 eV: +1 and -1 are equal at 4.54 eV from the valence band's edge.", "In the search for starts this pair at +1 and 0 lay above its separated parts at every Fermi level, so there it isn't bound, and would last only while they can't move."]}, "run_times": ["HSE06 relaxation and search for lower electronic states in our DFT code, 3 runs (216 atoms): 25 to 29 s each on one H100.", "HSE06 in our DFT code: both charges' relaxations, the points of both curves, and the searches for lower electronic states (216 atoms): 187 s on one H100.", "HSE06 relaxation of the perfect supercell, and band edges in the primitive cell, in our DFT code (216 atoms): 9 s on one H200.", "HSE06 electron–phonon couplings with the band edges in our DFT code (216 atoms): 127 s on one H100.", "DD-r²SCAN in our DFT code: both charges' relaxations, the points of both curves, and the searches for lower electronic states (216 atoms): 195 s on one H100.", "DD-r²SCAN relaxation of the perfect supercell, and band edges in the primitive cell, in our DFT code (216 atoms): 15 s on one H200.", "HISS in our DFT code: both charges' relaxations, the points of both curves, and the searches for lower electronic states (216 atoms): 194 s on one H100.", "HISS relaxation of the perfect supercell, and band edges in the primitive cell, in our DFT code (216 atoms): 27 s on one H200.", "r²SCAN in our DFT code: both charges' relaxations, the points of both curves, and the searches for lower electronic states (216 atoms): 912 s on 32 vCPUs (Intel Xeon 6975P-C).", "r²SCAN relaxation of the perfect supercell, and band edges in the primitive cell, in our DFT code (216 atoms): 27 s on 32 vCPUs (Intel Xeon)."]}